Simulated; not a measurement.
{"reaction": "Ga(NEtMe)3 + NH3 → Ga(NH2)(NEtMe)2 + HNEtMe", "what": "Exchange of NEtMe in tris(ethylmethylamido)gallium with NH3, in the gas", "ligands": {"NEtMe": "ethylmethylamido", "NH2": "amido"}, "about": "Each species is calculated as one uncharged molecule in vacuum, in its lowest form found, whatever its form in a real solid, liquid or vapour. Molecules are chosen to fill series, and some have never been made.", "series": ["Exchange of NEtMe in M(NEtMe)3 with NH3, in the gas", "Exchange of X in GaX3 with NH3, in the gas", "Exchange of NEtMe in Ga(NEtMe)3 with a co-reactant, in the gas"], "method": {"program": "The DFT code, in Gaussian basis sets, with all electrons and scalar relativity (X2C).", "structures": "Shapes, conformers and spins were searched with the learned potential OrbMol-v2. The lowest few of each spin were then relaxed in PBE0-D3(BJ), which also gave the harmonic vibrations. That used x2c-TZVPPall on C and H, and the energies' basis on other atoms.", "energies": "Single points on those structures, each with a search for lower electronic states, in x2c-TZVPPall (quadruple zeta from K on) with added diffuse functions, and with no counterpoise correction. Open shells are unrestricted, and so is a singlet where that lowers it. Each species has the spin that is lowest in ωB97M-V, which is the main method. ωB97M(2) is a double hybrid.", "CCSD(T)": "On restricted Hartree–Fock orbitals, in x2c-TZVPPall, plus MP2's change on going to x2c-QZVPPall with added diffuse functions. Hf to Hg instead have cc-pwCVTZ-PP and cc-pwCVQZ-PP, with core potentials. The valence is correlated, with any shells just under it, and the rest is frozen. It isn't extrapolated to a complete basis.", "thermal_terms": "An ideal gas at 1 bar, of rigid rotors with PBE0-D3(BJ)'s unscaled harmonic vibrations. The entropy of modes under about 100 cm⁻¹ is damped by Grimme's formula. Only one conformer counts, so entropies and free energies of floppy molecules are rough. All the methods share these terms, and the spin–orbit shift.", "charges_and_bond_orders": "Intrinsic charges and spin populations come from the DFT code's own form of intrinsic atomic orbitals, and bond orders are Wiberg–Mayer indices in similar orbitals.", "spin_orbit_coupling": "Only degenerate radicals' first-order lowering is counted, from their PBE0 orbitals, or for a free atom from the DFT code's built-in PBE atom."}, "check_against_measurements": "This reaction counts as unchecked, as the check had too few cases like it. On 30 measured exchange enthalpies (nearly all the mean, per ligand, of replacing all of a centre's halides, methyls or hydrides with HF or water), ωB97M-V is off by a mean of 5 kJ/mol (11%), and passes the marks that were set beforehand.", "check_of_the_search": "Of 139 random reactions that were searched again, with 2.5 times the effort and other random starts, 0 of 263 species and 2 of 32 saddles came out over 4 kJ/mol lower. The largest fall in a barrier was 41 kJ/mol (13%). The reaction enthalpies moved by a mean of 0.1 kJ/mol (0.04%). That leaves out 1 whose repeat hadn't ended.", "products_less_reactants": {"enthalpy_at_298_K_kJ_per_mol": {"ωB97M-V": -4.5, "PBE0-D3(BJ)": -5.0, "r²SCAN-D4": -4.3, "ωB97M(2)": -4.3, "CCSD(T)": -3.4}, "agreement": "The 5 values leave its sign open, as at least one is within 4 kJ/mol of zero. They span 2 kJ/mol, or 37% of ωB97M-V's.", "its_parts_kJ_per_mol": {"ωB97M-V electronic energy": -5.6, "spin–orbit shift": 0.0, "PBE0-D3(BJ) zero-point energy": 4.0, "heating to 298 K": -2.9}, "PBE0-D3(BJ)_entropy_at_298_K_J_per_mol_K": 45, "ωB97M-V_Gibbs_energy_at_1_bar_kJ_per_mol": {"298 K": -18, "500 K": -28, "700 K": -39}, "D3(BJ)_dispersion's_part_of_PBE0's_value_kJ_per_mol": 12.6}, "barrier": {"path": "One step, in the reactant's spin, in which one molecule of the co-reactant binds to the centre, and passes a hydrogen to the leaving ligand's donor atom. No other mechanism was searched, and one may be faster. Any complex of the two reactants isn't calculated here. Where a Lewis acid meets a base such as NH3 or H2O, the barrier from their complex can be higher by 100 kJ/mol or more.", "search": "It's the lowest found in 48 tries with the learned potential OrbMol-v2, refined in PBE0-D3(BJ). Only the potential's own saddle, which lies close by, was followed downhill to both sides.", "check_against_measurements": "This kind of step is unchecked, as the check had no such case. A check on 9 measured activation energies (of β-hydride elimination from alkyls of B, Al and Ga, and of the decay of SiH4, Si2H6 and GeH4) missed its marks, as only 5 gave a saddle in PBE0. With ωB97M-V added for such saddles, 9 of the same cases give one, and ωB97M-V is off by a mean of 10 kJ/mol (6.3%), and most on Si2H6, whose saddle lies under its products. Its changes between like molecules are 83% off, and too few are clear for a verdict.", "notes": ["The saddle lies below the separate reactants, which first bind to each other.", "In enthalpy the saddle lies below the separate products, so parting those takes more than this barrier."], "from_the_separate_reactants_to_the_saddle_without_tunnelling": {"enthalpy_at_298_K_kJ_per_mol": {"ωB97M-V": -7.2, "PBE0-D3(BJ)": -17.1, "r²SCAN-D4": -20.3, "ωB97M(2)": -5.3, "CCSD(T)": -6.5}, "agreement": "The 5 values agree on its sign. They span 15 kJ/mol, or 208% of ωB97M-V's.", "its_parts_kJ_per_mol": {"ωB97M-V electronic energy": 0.6, "spin–orbit shift": 0.0, "PBE0-D3(BJ) zero-point energy": -2.7, "heating to 298 K": -5.1}, "PBE0-D3(BJ)_entropy_at_298_K_J_per_mol_K": -163, "ωB97M-V_Gibbs_energy_at_1_bar_kJ_per_mol": {"298 K": 42, "500 K": 75, "700 K": 108}, "D3(BJ)_dispersion's_part_of_PBE0's_value_kJ_per_mol": -17.4}, "saddle_in_PBE0-D3(BJ)": {"imaginary_wavenumber_cm⁻¹": 1292, "breaking": [{"bond": "N–H", "length_Å": 1.259, "order": 0.48}, {"bond": "Ga–N", "length_Å": 2.011, "order": 0.56}], "forming": [{"bond": "N–H", "length_Å": 1.36, "order": 0.37}, {"bond": "Ga–N", "length_Å": 2.01, "order": 0.55}], "moving_hydrogen's_intrinsic_charge_e": 0.31, "centre's_intrinsic_charge_e": 0.93, "atoms_Å": "Ga 0.000 0.000 0.000; C -3.067 0.396 -2.488; C -2.589 -0.181 -1.162; N -1.236 -0.681 -1.189; C -1.075 -1.911 -1.910; H -4.093 0.762 -2.405; H -3.048 -0.352 -3.283; H -2.427 1.227 -2.792; H -3.289 -0.976 -0.848; H -2.658 0.600 -0.399; H -0.036 -2.249 -1.876; H -1.336 -1.818 -2.973; H -1.694 -2.728 -1.500; C -1.297 -2.606 1.972; C 0.125 -2.597 1.439; N 0.728 -1.277 1.373; C 1.158 -0.779 2.664; H -1.946 -2.013 1.324; H -1.693 -3.623 2.010; H -1.351 -2.193 2.981; H 0.757 -3.252 2.055; H 0.127 -3.025 0.432; H 0.340 -0.687 3.387; H 1.601 0.213 2.550; H 1.911 -1.444 3.106; C 0.434 2.774 -1.422; C -0.451 2.823 -0.195; N -0.248 1.706 0.696; C -1.058 1.834 1.881; H 1.489 2.762 -1.140; H 0.261 3.646 -2.055; H 0.230 1.884 -2.024; H -0.247 3.753 0.357; H -1.506 2.899 -0.519; H -2.137 1.931 1.664; H -0.772 2.726 2.457; H -0.936 0.971 2.537; N 1.864 -0.408 -0.630; H 1.670 -1.088 0.410; H 2.548 0.332 -0.553; H 2.005 -0.888 -1.508"}}, "rates": {"method": "Transition-state theory for this one path, with no tunnelling or recrossing, for a free precursor molecule in 100 Pa of the co-reactant. It's capped where the step or its reverse would outrun the collisions of hard spheres 5 Å across. Where the two bind by over about 90 kJ/mol, most of the precursor can be held as their complex, and reacts more slowly than this. It's the forward rate alone, in the high-pressure limit, so a small molecule at a reactor's pressure can be far slower, and a surface far faster. The rates aren't checked against measurements, and an error of 10 kJ/mol changes one 8-fold at 300 °C. The methods share their entropies, whose error can be tenfold too, and isn't in the spread.", "200 °C": {"log10_of_the_rate_per_s": {"ωB97M-V": 2.2, "PBE0-D3(BJ)": 3.3, "r²SCAN-D4": 3.6, "ωB97M(2)": 2.0, "CCSD(T)": 2.1}, "spread_across_methods_in_powers_of_ten": 1.7, "in_ωB97M-V": {"set_by": "the saddle", "ΔH_kJ_per_mol": -7, "log10_of_the_prefactor_of_exp(−ΔH/RT)_per_s": 1.4}}, "300 °C": {"log10_of_the_rate_per_s": {"ωB97M-V": 2.1, "PBE0-D3(BJ)": 3.0, "r²SCAN-D4": 3.3, "ωB97M(2)": 1.9, "CCSD(T)": 2.0}, "spread_across_methods_in_powers_of_ten": 1.4, "in_ωB97M-V": {"set_by": "the saddle", "ΔH_kJ_per_mol": -6, "log10_of_the_prefactor_of_exp(−ΔH/RT)_per_s": 1.6}}, "400 °C": {"log10_of_the_rate_per_s": {"ωB97M-V": 2.1, "PBE0-D3(BJ)": 2.8, "r²SCAN-D4": 3.1, "ωB97M(2)": 1.9, "CCSD(T)": 2.0}, "spread_across_methods_in_powers_of_ten": 1.2, "in_ωB97M-V": {"set_by": "the saddle", "ΔH_kJ_per_mol": -5, "log10_of_the_prefactor_of_exp(−ΔH/RT)_per_s": 1.7}}}, "species": [{"species": "Ga(NEtMe)3", "name": "tris(ethylmethylamido)gallium", "formula": "C9H24GaN3", "spin": "singlet", "starts_relaxed": {"by the learned potential": 60, "by DFT, until clearly higher": 2}, "in_PBE0-D3(BJ)": {"bonds_to_the_centre": [{"ligand": "NEtMe", "count": 2, "distances_Å": {"Ga–N": 1.817}, "bond_order": 0.93, "relaxed_force_constant_N_per_m": 356, "ligand's_intrinsic_charge_e": -0.3}, {"ligand": "NEtMe", "count": 1, "distances_Å": {"Ga–N": 1.83}, "bond_order": 0.9, "relaxed_force_constant_N_per_m": 321, "ligand's_intrinsic_charge_e": -0.31}], "angles_degrees": {"N–Ga–N": [117, 121, 123]}, "centre's_charge_e": {"intrinsic": 0.92, "Bader": 1.67}, "dipole_moment_D": 0.27, "highest_filled_level_eV": -5.69, "orbital_gap_eV": 5.46, "zero_point_energy_kJ_per_mol": 869.7, "entropy_at_298_K_J_per_mol_K": 589, "strongest_harmonic_infrared_bands_[cm⁻¹,km/mol]": [[1033, 135], [1240, 111], [1258, 106], [2959, 296], [2967, 213]], "atoms_Å": "Ga 0.000 0.000 0.000; C -0.240 -2.823 -2.741; C -0.984 -2.213 -1.561; N -0.820 -0.787 -1.418; C -1.457 -0.004 -2.445; H -0.394 -3.903 -2.775; H 0.833 -2.631 -2.663; H -0.585 -2.411 -3.691; H -0.653 -2.699 -0.640; H -2.056 -2.451 -1.660; H -1.366 1.062 -2.227; H -2.530 -0.236 -2.527; H -1.015 -0.165 -3.436; C 1.571 -3.377 1.260; C 1.914 -2.087 0.527; N 1.206 -0.921 0.999; C 1.602 -0.466 2.307; H 0.505 -3.598 1.177; H 2.130 -4.217 0.841; H 1.817 -3.315 2.321; H 2.999 -1.914 0.606; H 1.708 -2.217 -0.538; H 1.397 -1.206 3.091; H 1.058 0.441 2.572; H 2.678 -0.239 2.348; C -2.757 1.543 0.519; C -1.551 2.435 0.304; N -0.301 1.740 0.481; C 0.818 2.622 0.691; H -2.768 0.707 -0.183; H -3.683 2.104 0.379; H -2.753 1.135 1.532; H -1.621 2.918 -0.687; H -1.590 3.258 1.032; H 0.667 3.250 1.580; H 0.991 3.302 -0.158; H 1.738 2.053 0.842"}}, {"species": "NH3", "name": "ammonia", "formula": "H3N", "smiles": "N", "spin": "singlet"}, {"species": "Ga(NH2)(NEtMe)2", "name": "amidobis(ethylmethylamido)gallium", "formula": "C6H18GaN3", "spin": "singlet", "starts_relaxed": {"by the learned potential": 52, "by DFT, until clearly higher": 3}, "in_PBE0-D3(BJ)": {"bonds_to_the_centre": [{"ligand": "NH2", "count": 1, "distances_Å": {"Ga–N": 1.822}, "bond_order": 0.96, "relaxed_force_constant_N_per_m": 297, "ligand's_intrinsic_charge_e": -0.34}, {"ligand": "NEtMe", "count": 2, "distances_Å": {"Ga–N": 1.814}, "bond_order": 0.92, "relaxed_force_constant_N_per_m": 365, "ligand's_intrinsic_charge_e": -0.31}], "angles_degrees": {"N–Ga–N": [118, 120, 123]}, "centre's_charge_e": {"intrinsic": 0.97, "Bader": 1.67}, "dipole_moment_D": 0.7, "highest_filled_level_eV": -5.74, "orbital_gap_eV": 5.36, "zero_point_energy_kJ_per_mol": 646.4, "entropy_at_298_K_J_per_mol_K": 518, "strongest_harmonic_infrared_bands_[cm⁻¹,km/mol]": [[1035, 140], [1239, 117], [1259, 90], [2971, 338], [3121, 129]], "atoms_Å": "Ga 0.000 0.000 0.000; N 0.931 0.619 -1.438; H 1.907 0.844 -1.339; H 0.497 1.262 -2.078; C -3.204 0.377 2.164; C -2.682 -0.416 0.974; N -1.783 0.315 0.113; C -2.428 1.308 -0.706; H -3.755 1.263 1.844; H -2.380 0.708 2.800; H -3.881 -0.232 2.768; H -3.538 -0.773 0.381; H -2.176 -1.315 1.337; H -3.214 0.863 -1.332; H -2.894 2.110 -0.118; H -1.709 1.786 -1.374; C 0.024 -2.814 2.699; C 0.396 -1.348 2.525; N 0.894 -1.009 1.214; C 2.229 -1.478 0.947; H 0.881 -3.468 2.530; H -0.758 -3.100 1.993; H -0.340 -3.002 3.712; H 1.152 -1.081 3.280; H -0.477 -0.729 2.747; H 2.306 -2.573 0.971; H 2.557 -1.164 -0.046; H 2.950 -1.085 1.679"}}, {"species": "HNEtMe", "name": "ethylmethylamine", "formula": "C3H9N", "smiles": "CCNC", "spin": "singlet"}], "run_times": ["search over shapes, conformers and spins, with the learned potential OrbMol-v2, 4 runs (4 to 37 atoms): 11 to 714 s each on 4 vCPUs (AMD EPYC).", "PBE0-D3(BJ) relaxations and vibrations, in the DFT code, 2 runs (28 to 37 atoms): 249 to 418 s each on 16 vCPUs (AMD EPYC).", "single points in four functionals, with PBE0's charges and bond orders, in the DFT code, 3 runs (28 to 41 atoms): 123 to 341 s each on 16 vCPUs (AMD EPYC).", "PBE0-D3(BJ) relaxations and vibrations, in the DFT code, 2 runs (4 to 13 atoms): 7 to 25 s each on 4 vCPUs (AMD EPYC).", "single points in four functionals, with PBE0's charges and bond orders, in the DFT code, 2 runs (4 to 13 atoms): 15 to 39 s each on 4 vCPUs (AMD EPYC).", "CCSD(T) in a triple-zeta basis, and MP2 in a quadruple-zeta one, in the DFT code, 3 runs (28 to 41 atoms): 33 to 97 s each on one H200.", "CCSD(T) in a triple-zeta basis, and MP2 in a quadruple-zeta one, in the DFT code (4 atoms): 3 s on 4 vCPUs (AMD EPYC).", "CCSD(T) in a triple-zeta basis, and MP2 in a quadruple-zeta one, in the DFT code (13 atoms): 26 s on 8 vCPUs (AMD EPYC).", "search for the saddle point, with the learned potential OrbMol-v2 (41 atoms): 2,359 s on 4 vCPUs (AMD EPYC).", "PBE0-D3(BJ) saddle search and vibrations, in the DFT code (41 atoms): 354 s on 16 vCPUs (AMD EPYC)."]}